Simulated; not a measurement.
{"formula": "NbNi4Al5", "space_group": "P4/mmm", "property": "plasma frequency and Fermi velocity", "method": {"name": "r²SCAN", "program": "The DFT code and BoltzTraP2 26.3.1", "known_error": "In our tests on 28 metals, its plasma frequencies missed the measured ones by 13% in the median and were mostly too high, most of all in the magnets Fe and FeSn, at 1.7 and 2.6 times the measured."}, "notes": ["BoltzTraP2 interpolated the bands from 1020 irreducible k-points. The sums over the Fermi surface are at 300 K, without spin–orbit coupling. The plasma frequency is Drude's, unscreened. All electrons are taken to have one mean free path λ, which isn't calculated. Correlations that make electrons heavier are left out."], "values": {"plasma_frequency_eV": 4.72, "rms_fermi_velocity_1e5_m_per_s": 5.43, "resistivity_times_mean_free_path_1e-16_ohm_m2": 12.6, "lowest_plasma_frequency_eV": 3.65, "highest_plasma_frequency_eV": 5.18, "resistivity_times_mean_free_path_along_best_axis_1e-16_ohm_m2": 10.6, "resistivity_times_mean_free_path_along_worst_axis_1e-16_ohm_m2": 19.9}, "structure": {"cell": {"a": 2.864, "c": 15.481}, "sites": [["Nb", "1a", 0, 0, 0], ["Ni", "2g", 0, 0, 0.2223], ["Ni", "2g", 0, 0, 0.4079], ["Al", "1d", 0.5, 0.5, 0.5], ["Al", "2h", 0.5, 0.5, 0.1313], ["Al", "2h", 0.5, 0.5, 0.3149]], "relaxed_in": "r²SCAN", "starting_structure": "a calculated one from the Alexandria database"}, "ground_state": {"method": "r²SCAN", "program": "dft", "energy_above_hull_meV_per_atom": 25, "magnetic_order": "none"}, "notes_on_the_results": {"notes": ["The plasma frequency is 5.18 eV in the ab plane and 3.65 along c, with a root mean square of 4.72. On their own k-mesh, these sums have 0.37 states per eV and atom at the Fermi level.", "The resistivity times λ is 10.6 × 10⁻¹⁶ Ω m² in the ab plane and 19.9 along c, with a harmonic mean of 12.6."]}, "run_times": {"this_property": ["r²SCAN single point with band energies (10 atoms, 392 k-points, bands at 77 k-points): 8 s on 4 vCPUs (AMD EPYC).", "r²SCAN single point with band energies, 6 runs (10 atoms, 392 k-points): from 8 s (bands at 162 k-points) to 19 s (bands at 1,020 k-points) on 16 vCPUs (AMD EPYC), summing to 75 s.", "BoltzTraP2, band interpolation and Boltzmann transport, 4 runs (10 atoms, 5 bands): from 7 s (162 irreducible k-points) to 12 s (1,020 irreducible k-points) on 4 vCPUs (AMD EPYC), summing to 36 s.", "Together these used 23 vCPU-minutes."]}}